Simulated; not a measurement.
{"formula": "Sc5Pt9Si7", "space_group": "P-6", "property": "plasma frequency and Fermi velocity", "method": {"name": "r²SCAN", "program": "The DFT code and BoltzTraP2 26.3.1", "known_error": "In our tests on 28 metals, its plasma frequencies missed the measured ones by 13% in the median and were mostly too high, most of all in the magnets Fe and FeSn, at 1.7 and 2.6 times the measured."}, "notes": ["BoltzTraP2 interpolated the bands from 234 irreducible k-points. The sums over the Fermi surface are at 300 K, without spin–orbit coupling. The plasma frequency is Drude's, unscreened. All electrons are taken to have one mean free path λ, which isn't calculated. Correlations that make electrons heavier are left out."], "values": {"plasma_frequency_eV": 1.39, "rms_fermi_velocity_1e5_m_per_s": 2.67, "resistivity_times_mean_free_path_1e-16_ohm_m2": 69.9, "lowest_plasma_frequency_eV": 1.13, "highest_plasma_frequency_eV": 1.8, "resistivity_times_mean_free_path_along_best_axis_1e-16_ohm_m2": 42.7, "resistivity_times_mean_free_path_along_worst_axis_1e-16_ohm_m2": 103}, "structure": {"cell": {"a": 9.96, "c": 3.898}, "sites": [["Sc", "1a", 0, 0, 0], ["Sc", "1d", "1/3", "2/3", 0.5], ["Sc", "3j", 0.4366, 0.2082, 0], ["Pt", "3j", 0.1168, 0.7309, 0], ["Pt", "3k", 0.0171, 0.2497, 0.5], ["Pt", "3k", 0.505, 0.4564, 0.5], ["Si", "1f", "2/3", "1/3", 0.5], ["Si", "3j", 0.0932, 0.4772, 0], ["Si", "3k", 0.2387, 0.221, 0.5]], "relaxed_in": "r²SCAN", "starting_structure": "a calculated one from the Materials Project"}, "ground_state": {"method": "r²SCAN", "program": "dft", "energy_above_hull_meV_per_atom": 0, "magnetic_order": "none"}, "notes_on_the_results": {"notes": ["The plasma frequency is 1.13 eV in the ab plane and 1.80 along c, with a root mean square of 1.39.", "The resistivity times λ is 103 × 10⁻¹⁶ Ω m² in the ab plane and 42.7 along c, with a harmonic mean of 69.9."]}, "run_times": {"this_property": ["r²SCAN single point with band energies, 5 runs (21 atoms, 160 k-points): from 21 s (bands at 35 k-points) to 68 s (bands at 320 k-points) on 16 vCPUs (AMD EPYC), summing to 3.9 min.", "BoltzTraP2, band interpolation and Boltzmann transport, 3 runs (21 atoms, 6 bands): from 3 s (35 irreducible k-points) to 3 s (234 irreducible k-points) on 4 vCPUs (AMD EPYC), summing to 9 s.", "Together these used 63 vCPU-minutes."]}}